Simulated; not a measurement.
{"formula": "CrNpSe4", "space_group": "P2/m", "property": "relaxed structure and formation energy", "method": {"name": "r²SCAN+rVV10", "program": "dft", "known_error": "On compounds of Pa to Cm in our tests, with or without rVV10, it missed over 50 measured formation enthalpies by 0.07 to 0.08 eV per atom and 147 volumes by 2.2% on average."}, "notes": ["A learned potential took the relaxation's first steps, and DFT finished it. No distortion of lower symmetry was looked for, except any that an order of spins or orbitals brings, so the crystal may be unstable against one.", "The values with spin–orbit coupling rest on a further run, with no atom moved and the spins started along c. All the others leave it out. With Pa to Cm we haven't tested the coupling's effect on the formation energy against measurement, and it can differ much between functionals and between programs.", "The hull is built from a list of measured and predicted phases of these elements, in the same method. Most of those were relaxed by a learned potential and then loosely by DFT, which in a few left the potential's cell as it was.", "In our tests the cohesive energies of 22 transition metals missed by 0.4 eV per atom on average, and a compound carries its elements' errors in proportion.", "In our tests the cohesive energies of Th to Cm missed by up to 1 eV per atom.", "A label such as Se1 counts that element's sites, in the structure's order.", "Our list of phases has no other structure of this formula, so none was compared.", "A partly filled 5f shell has several states in r²SCAN, and a calculation can end in one that is up to 0.1 eV per atom above the lowest, with another gap and another ranking of the magnetic orders.", "The moments on neptunium are the spins alone, without the orbital moment, which opposes the spin and is usually as large or larger. The real moments on neptunium, and their order, may be quite different, or they may vanish.", "Neptunium has no stable isotope, so this crystal is radioactive.", "Its two gaps alone don't show whether spin–orbit coupling has inverted the bands.", "With spin–orbit coupling a gap in r²SCAN+rVV10 is usually too narrow, unless the bands are inverted, so it needn't be nearer the real one than the gap without.", "r²SCAN+rVV10 can choose the wrong magnetic order, or give one to a crystal that really has none."], "values": {"formation_energy_eV_per_atom": -1.047, "energy_above_hull_meV_per_atom": 136, "cohesive_energy_eV_per_atom": 4.29, "band_gap_eV": 0.49, "gap_is_direct": false, "least_direct_gap_eV": 0.6, "density_g_per_cm3": 6.69, "volume_Å3_per_atom": 25.04, "magnetic_order": "antiferromagnetic", "kind_of_order_is_decided_in_this_method": true, "net_moment_μB_per_formula_unit": 0.0, "formation_energy_with_spin_orbit_eV_per_atom": -1.057, "band_gap_with_spin_orbit_eV": 0.27, "dimensions_of_bonding": 2, "is_polar": false, "nearest_neighbours_Å": {"Cr–Se": 2.54, "Np–Se": 2.7}, "neighbours": {"Cr": "6 Se (2 at 2.54 and 4 at 2.58 Å) [CrSe₆ octahedron, angles 83 to 97°]", "Np": "6 Se (2 at 2.70 and 4 at 2.77 Å) [NpSe₆ octahedron]", "Se1": "1 Cr at 2.54 Å and 2 Np at 2.77 Å", "Se2": "2 Cr at 2.58 Å and 1 Np at 2.70 Å"}, "shortest_distances_of_other_pairs_Å": {"Cr–Np": 3.71, "Cr–Cr": 3.86, "Np–Np": 3.86}, "lowest_mixture_of_other_formulas": [{"formula": "Np2Se5", "space_group": "P4_2/nmc", "share_of_atoms": 0.583, "formation_energy_eV_per_atom": -1.431, "structure_is_from": "the Materials Project"}, {"formula": "Cr2Se3", "space_group": "R-3", "share_of_atoms": 0.417, "formation_energy_eV_per_atom": -0.834, "structure_is_from": "the Materials Project"}], "energy_above_that_mixture_meV_per_atom": 136}, "structure": {"cell": {"a": 6.349, "b": 3.857, "c": 6.133, "beta": 89.91}, "sites": [["Cr", "1a", 0, 0, 0], ["Np", "1e", 0.5, 0.5, 0], ["Se", "2m", 0.3129, 0, 0.7411], ["Se", "2n", 0.1419, 0.5, 0.2382]], "relaxed_in": "r²SCAN+rVV10", "before_relaxation": {"source": "a calculated one from the Alexandria database", "space_group": "P2/m", "cell": {"a": 6.379, "b": 3.87, "c": 6.574, "beta": 90.06}, "sites": [["Cr", "1a", 0, 0, 0], ["Np", "1e", 0.5, 0.5, 0], ["Se", "2m", 0.3121, 0, 0.7601], ["Se", "2n", 0.1417, 0.5, 0.2218]]}}, "notes_on_the_results": {"notes": ["Through its 6 Se, Cr shares edges with 2 Cr and 4 Np. Through its 6 Se, Np shares edges with 4 Cr and 2 Np.", "The strongest bonds, judged by their lengths, form layers, and the shortest contact between those is Se–Se at 3.68 Å.", "The formation energy is relative to antiferromagnetic bcc Cr, α-Np and trigonal Se.", "Its gap is called direct or indirect in the zone of the magnetic cell, which is twice as large as the crystal's primitive cell and folds its bands. r²SCAN puts the filled 5f levels of neptunium too high and the empty ones too low, so the real gap may be much wider than r²SCAN's."]}, "run_times": {"relaxation_and_ground_state": ["The learned potential PET-OMat, first guess at the structure, which DFT may not use (6 atoms): 9 s on 4 vCPUs (AMD EPYC).", "r²SCAN+rVV10 single point, 4 runs (6 atoms): from 21 s (128 k-points, light settings) to 67 s (128 k-points, spin-polarised, light settings) on 4 vCPUs (Intel Xeon), summing to 3.0 min.", "r²SCAN+rVV10 single point, 11 runs (spin-polarised): from 25 s (12 atoms, 64 k-points, light settings) to 13 min (24 atoms, 32 k-points, light settings) on 16 vCPUs (Intel Xeon), summing to 26 min.", "r²SCAN+rVV10 relaxation, 4 runs (spin-polarised): from 1.8 min (12 atoms, 120 k-points, 4 steps) to 3.4 min (6 atoms, 128 k-points, 11 steps) on 16 vCPUs (Intel Xeon), summing to 9.2 min.", "r²SCAN+rVV10 single point with band energies, 3 runs (12 atoms, spin-polarised): from 50 s (40 k-points, bands at 13 k-points) to 80 s (120 k-points, bands at 30 k-points) on 16 vCPUs (Intel Xeon), summing to 3.4 min.", "r²SCAN+rVV10+SOC single point with band energies, 2 runs (12 atoms, 40 k-points): 9.1 min (with a search for the band edges over many further k-points) and 9.8 min (bands at 13 k-points) on 16 vCPUs.", "Together these used 16 vCPU-hours."]}}